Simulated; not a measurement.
{"formula": "TiAg", "space_group": "P4/nmm", "property": "shifts of the vibrations at Γ with pressure", "method": {"name": "harmonic modes at Γ, from force constants by perturbation theory in r²SCAN, in cells with 2% less and more volume, with the shape and atoms relaxed", "program": "The DFT code, with our own scripts for the modes and their slopes", "known_error": "In our only test on a metal, Sb, the slope was nearly twice the measured one, while in 14 insulators without moments, half of 62 measured slopes, all under 10 cm⁻¹ per GPa, were met within 0.4."}, "notes": ["A Grüneisen parameter is −d ln ν/d ln V, and a slope is that times the frequency over the bulk modulus, both at zero pressure and 0 K.", "In our tests, two codes' Grüneisen parameters differed by up to 0.15 for lines above 170 cm⁻¹, and mostly by up to 0.4 for those from 90 to 150, and none under 90 was compared. For a line near 90 cm⁻¹ that pressure softens fast, they were −5.9 and −4.4.", "The k-points can move a metal's low modes far: in our tests a denser mesh raised one by half in one metal, and made a large imaginary one real in another."], "caution": "Some of these results are doubtful; see the notes after them.", "values": {"highest_mode_slope_cm-1_per_GPa": 3.2, "highest_mode_gruneisen_parameter": 1.2, "least_gruneisen_parameter_of_modes_from_50_cm-1": 0.97, "modes": [{"frequency_cm-1": 92, "symmetry": "Eg", "allowed_in": "Raman", "gruneisen_parameter": 2.4, "slope_cm-1_per_GPa": 2.0, "kinetic_energy_and_motion": "Ag 99%"}, {"frequency_cm-1": 111, "symmetry": "Eu", "allowed_in": "infrared", "gruneisen_parameter": 1.7, "slope_cm-1_per_GPa": 1.7, "kinetic_energy_and_motion": "Ti 69%, Ag 31%"}, {"frequency_cm-1": 135, "symmetry": "A1g", "allowed_in": "Raman", "gruneisen_parameter": 2.8, "slope_cm-1_per_GPa": 3.3, "kinetic_energy_and_motion": "Ag 99%"}, {"frequency_cm-1": 151, "symmetry": "A2u", "allowed_in": "infrared", "gruneisen_parameter": 2.3, "slope_cm-1_per_GPa": 3.1, "kinetic_energy_and_motion": "Ti 69%, Ag 31%"}, {"frequency_cm-1": 229, "symmetry": "Eg", "allowed_in": "Raman", "gruneisen_parameter": 0.97, "slope_cm-1_per_GPa": 1.9, "kinetic_energy_and_motion": "Ti 99%"}, {"frequency_cm-1": 304, "symmetry": "A1g", "allowed_in": "Raman", "gruneisen_parameter": 1.2, "slope_cm-1_per_GPa": 3.2, "kinetic_energy_and_motion": "Ti 99%"}], "bulk_modulus_GPa": 114, "percent_change_of_axes_for_1_percent_of_volume": {"a": 0.32, "c": 0.35}}, "structure": {"origin_choice": 2, "cell": {"a": 2.898, "c": 8.16}, "sites": [["Ti", "2c", 0.25, 0.25, 0.1158], ["Ag", "2c", 0.25, 0.25, 0.6274]], "relaxed_in": "r²SCAN", "starting_structure": "a calculated one from the Materials Project"}, "ground_state": {"method": "r²SCAN", "program": "dft", "energy_above_hull_meV_per_atom": 0, "magnetic_order": "none"}, "notes_on_the_results": {"notes": ["If it's really a metal, free electrons largely hide the infrared lines.", "A separate calculation of its harmonic spectrum, by frozen waves, found no imaginary mode at its own wavevectors."]}, "run_times": {"this_property": ["r²SCAN relaxation in a fixed cell, 5 runs (4 atoms, 3,072 k-points): from 6 s (1 step) to 36 s (3 steps) on 16 vCPUs (AMD EPYC), summing to 76 s.", "r²SCAN DFPT Γ-point phonons with their ground state, 3 runs (4 atoms, 2,888 k-points): 2.2 to 3.8 min each on 16 vCPUs, summing to 8.9 min.", "Together these used 2.7 vCPU-hours."]}}